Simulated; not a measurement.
{"formula": "URhAl", "space_group": "P-62m", "property": "electric field gradients and quadrupole couplings", "method": {"name": "r²SCAN", "program": "dft", "known_error": "In our tests on 74 crystals, none a known magnet or with a U, 83 quadrupole couplings lay typically 10% from the measured ones, but small ones can be far off, and in four salts with nearly degenerate d orbitals Fe's Mössbauer splittings were mostly 1.6 to 3 times too large."}, "notes": ["The gradients are for atoms at rest. Vzz is the tensor's principal value of largest size. A coupling is the size of eQVzz/h, for the isotope's tabulated quadrupole moment Q (Stone, IAEA, INDC(NDS)-0833, 2021). A site's number counts its element's sites in the structure's order.", "Spin–orbit coupling is left out, which can move the gradients at and beside U. In our tests it moved some heavy elements' by next to nothing, and Bi's in Bi₂Se₃ by over half.", "The remaining notes are on the crystal's structure and ground state.", "A partly filled 5f shell has several states in r²SCAN, and a calculation can end in one that is up to 0.1 eV per atom above the lowest, with another gap and another ranking of the magnetic orders. In our tests, r²SCAN's volumes for metals with moments on uranium ran from 4% too small to 7% too large.", "DFT can miss strong correlation in the 5f bands of uranium, so the real states at the Fermi level may be quite different.", "r²SCAN can give a metal moments that are too large, or that the real one lacks, and can choose the wrong order."], "caution": "Some of these results are doubtful; see the notes after them.", "structure": {"cell": {"a": 6.919, "c": 4.102}, "sites": [["U", "3f", 0.4237, 0, 0], ["Rh", "1a", 0, 0, 0], ["Rh", "2d", "1/3", "2/3", 0.5], ["Al", "3g", 0.7676, 0, 0.5]], "relaxed_in": "r²SCAN", "starting_structure": "a measured one from the Crystallography Open Database"}, "values": {"sites": {"U": {"Vzz_1e21_V_per_m2": null}, "Rh1": {"Vzz_1e21_V_per_m2": -4.81, "asymmetry": 0.87}, "Rh2": {"Vzz_1e21_V_per_m2": 16.7, "asymmetry": 0.15}, "Al": {"Vzz_1e21_V_per_m2": -1.36, "asymmetry": 0.72, "Vzz_axis": "along c", "isotope": "27Al", "quadrupole_coupling_size_MHz": 4.81, "highest_NQR_line_MHz": 1.33}}}, "ground_state": {"method": "r²SCAN", "program": "dft", "energy_above_hull_meV_per_atom": 85, "magnetic_order": "antiferromagnetic"}, "notes_on_the_results": {"notes": ["In 10²¹ V/m², Vzz comes out as +38.1 (asymmetry 0.53) at U. That isn't given as a value, since the f shell may be partly filled, and this calculation can't be relied on for which of its orbitals are filled.", "By Löwdin's projections, Al's p orbital along the axis of Vzz holds 0.76 electrons, and the two across it 0.69 each on average. These counts move charge from anions to cations, so they compare only between sites with like neighbours, and to about 0.03 electron. In our tests an imbalance of under 0.2 electron followed the gradient poorly.", "At Rh1 and Rh2, a coarser mesh of k-points may change the gradient by up to a quarter, or by 0.04 × 10²¹ V/m² where it is small.", "The gradients are those of the magnetic state, whose order, uneven filling of the orbitals or slight distortion can give a site a gradient or an asymmetry that the structure's symmetry forbids. Where it makes a site's atoms differ, the largest is given. Vzz runs from −1.36 to −0.99 at Al and from +34.8 to +38.1 at U. An NQR line leaves out the hyperfine field of that order, which would split it.", "Where the asymmetry is near 1, Vzz's sign and axis say little.", "The remaining notes are on the crystal's structure and ground state.", "The ground state's moments on uranium are the spins alone, without the orbital moments that spin–orbit coupling brings. The real moments on uranium, and their order, may be quite different, and in many such metals they vanish.", "In its magnetic order, a distortion strains the crystal by up to 0.3% and shifts atoms by up to 0.02 Å, which is averaged out in the structure that is given."]}, "run_times": {"this_property": ["r²SCAN single point with electric field gradients, 2 runs (18 atoms, spin-polarised): 1.9 min (240 k-points) and 2.8 min (576 k-points) on 16 vCPUs (AMD EPYC).", "r²SCAN single point (18 atoms, 384 k-points, spin-polarised): 2.5 min on 16 vCPUs (AMD EPYC).", "Together these used 1.9 vCPU-hours."]}}